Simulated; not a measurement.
{"step": "SiH* → H* + Si*", "covered_by": "CO*, 8 in the cell, or 7.9 a nm²", "face": "Rh(111)", "about": "Part of a network of reactions for the thermal atomic layer deposition of Rh on itself. The slab was cut from the crystal at rev-vdW-DF2's lattice (a = 3.811 Å), and is 6.6 Å thick, with its lowest 50% of atoms held. In rev-vdW-DF2's tests of this slab with Cl, CO and an adatom, a finer k-mesh than the energies' moved an energy of adsorption by up to 0.01 eV (0.6%), a wider cell (where the site was the same) by 0.04 eV (2.1%), and more held layers by 0.06 eV (3.0%), where the percentages are of those energies' mean size. The clean slab has no moment in rev-vdW-DF2, but r²SCAN+rVV10 has a magnetic state that is 3 meV an atom lower, which isn't used.", "method": "Plane-wave PAW DFT in our DFT code. rev-vdW-DF2 made the structures and vibrations, from starts that learned potentials proposed, and r²SCAN+rVV10, optB88-vdW and RPBE are single points on those structures. optB88-vdW is close kin to rev-vdW-DF2, so their agreement shows little. RPBE has no dispersion, so it binds large fragments too weakly, to the slab and to each other. A star marks what is adsorbed. Energies are electronic, with no zero-point energy unless they say so. PET-MAD ran with D3 dispersion. The slab is Rh64, with its lowest 32 atoms held, in a cell of 1.01 nm² by 22.5 Å, with a dipole correction. Its k-mesh is 2×2 shifted for structures and 3×3 shifted for energies, which are extrapolated from a Gaussian smearing of 0.2 eV. Each energy had a search for lower electronic states. rev-vdW-DF2's also tested for a magnet, and the other methods have spin only where it found one. In a bond or a structure the slab's atoms are marked (s) and the layer's (l), and z is from the slab's highest atom under the layer alone. Atoms count as bonded within 1.22 times the sum of their covalent radii plus 0.1 Å, and hollows of different stacking aren't told apart. Wavenumbers are with the slab held still, so by the reduced mass the stretch of a bond to one of its atoms is too low, by up to about half where that atom is much the lighter. The layer is held still too, so the stretch of a heavy atom's bond to one of its light atoms can be several times too low. The layer's copies are spectators, and whatever the equation names is added to them. Every structure has that same count, which stay whole on the slab but are arranged anew, and its energy is taken against the layer alone, as its own search arranged it, which needn't be the lowest way. What is added can squeeze the spectators into the rest of a small cell, which can cost more than on a wide face at this coverage. Only a metal atom that is added, bare or in a complex, may bond to spectators, and not if one of its ligands is their like. Any other bond to one counts as another species, and so as another step. Whether such a layer would form, or last at a process's temperature, isn't tested here. Each reactant and product is at its lowest found, in a cell of its own with the whole layer.", "the_layer_alone_in_rev-vdW-DF2": {"copies_by_their_bonds": {"C to 3 Rh": 8}}, "search": "The learned potential PET-MAD began 18 scans and 40 guesses with the bonds half made, tried tops in 64 further arrangements of the spectators, and refined the lowest. DFT tried 2 of its lowest paths, and a lower one may exist. Moves between sites, of the spectators too, are taken to be faster than the step.", "known_errors": ["Against 15 barriers of small molecules on Ru, Rh, Ir and NiAl, derived from measurements (three are those of functionals that match molecular beams, one of them RPBE), the mean absolute error was 0.41 eV (46% of the mean size) in rev-vdW-DF2, 0.50 (55%) in r²SCAN+rVV10, 0.35 (39%) in optB88-vdW and 0.16 (18%) in RPBE. On average rev-vdW-DF2 put the 7 from the gas 0.56 eV (77%) too low, the 5 splittings on the surface 0.29 eV (31%) too low and the 3 recombinations 0.28 eV (22%) too high. In rev-vdW-DF2, 29 differences between them of over 0.2 eV (0.87 on average) were 58% off, and 86% had the right sign. So rev-vdW-DF2 missed our pass mark (0.2 eV and 25%, with differences under 50% off and 85% right in sign). RPBE met it. Trends between faces are barely tested. No measured case had a halogen, a precursor or a large ligand, or was on Mo or a silicide.", "That check is of clean faces. Among spectators only two values were checked, water's binding among O on Ru and CO's barrier to burning among O on Rh (with 0.44 of a layer, against the measured 0.5), and the mean absolute error was 0.18 eV (20% of the mean size) in rev-vdW-DF2, 0.33 (37%) in r²SCAN+rVV10, 0.18 (21%) in optB88-vdW and 0.27 (30%) in RPBE. These are too few for a pass.", "A lower arrangement may exist. A fragment that is no step's reactant has seldom had such a start.", "Of 161 random states and tops on covered faces, a search twice as long from another seed found one lower by over 0.1 eV for 29 (18%), by 1.12 eV at most, and only a higher one for 25. It found one for 1 of the 2 that had none.", "In 14 random cases with no spin in the narrower cells, VASP's r²SCAN+rVV10 gave the saddles' heights over their two ends within 0.008 eV of this program's on average (1.0% of their mean size), and 0.04 eV at worst."], "outcome": "The top is a saddle that was converged on DFT's forces, with a negative curvature along its mode. DFT relaxations from its two sides gave the structures before and after it. Those could stop at 0.05 eV/Å, so either may be a shelf and no true minimum.", "top_above_the_reactants_eV": {"covered": {"rev-vdW-DF2": 0.47, "r²SCAN+rVV10": 0.6, "optB88-vdW": 0.55, "RPBE": 0.68, "range": "0.21 eV, 37% of their mean size (0.13 eV without RPBE)"}, "clean": {"rev-vdW-DF2": 0.56, "r²SCAN+rVV10": 0.59, "optB88-vdW": 0.58, "RPBE": 0.62}}, "top_above_the_products_eV": {"covered": {"rev-vdW-DF2": 0.33, "r²SCAN+rVV10": 0.41, "optB88-vdW": 0.41, "RPBE": 0.4, "range": "0.08 eV, 21% of their mean size (0.08 eV without RPBE)"}, "clean": {"rev-vdW-DF2": 0.72, "r²SCAN+rVV10": 0.76, "optB88-vdW": 0.68, "RPBE": 0.65}}, "reaction_energy_eV": {"covered": {"rev-vdW-DF2": 0.14, "r²SCAN+rVV10": 0.19, "optB88-vdW": 0.14, "RPBE": 0.27, "range": "0.13 eV, 70% of their mean size (0.05 eV without RPBE)", "signs": "agree"}, "clean": {"rev-vdW-DF2": -0.16, "r²SCAN+rVV10": -0.17, "optB88-vdW": -0.1, "RPBE": -0.03}}, "rise_of_the_top_from_the_clean_face_eV": {"rev-vdW-DF2": 0.38, "r²SCAN+rVV10": 0.42, "optB88-vdW": 0.38, "RPBE": 0.71, "range": "0.33 eV, 70% of their mean size (0.04 eV without RPBE)", "signs": "agree"}, "rates": {"about": "By transition-state theory, at kT/h over the highest in free energy of the top and the two sides, with no tunnelling, diffusion or count of equivalent paths. Where two fragments meet, a constant is per site, and is to be multiplied by both coverages. The adsorbate's atoms vibrate harmonically on a rigid slab, with imaginary modes and those under 50 cm⁻¹ raised to that, which understates the entropy of what is loosely bound. They leave out the layer's own vibrations and the entropy of its arrangements.", "°C": [200, 300, 400], "forward": {"rev-vdW-DF2_zero_point_change_to_the_top_eV": -0.07, "rev-vdW-DF2_prefactor_over_the_top_at_300_°C_per_s": "1.4e+13", "log10_rate_constant_per_s": {"rev-vdW-DF2": [8.8, 9.6, 10.2], "r²SCAN+rVV10": [7.4, 8.4, 9.2], "optB88-vdW": [7.9, 8.8, 9.5], "RPBE": [6.6, 7.8, 8.6], "range": [2.2, 1.8, 1.6], "range_without_RPBE": [1.4, 1.2, 1.0]}}, "backward": {"rev-vdW-DF2_zero_point_change_to_the_top_eV": -0.02, "rev-vdW-DF2_prefactor_over_the_top_at_300_°C_per_s": "1.2e+13", "log10_rate_constant_per_s": {"rev-vdW-DF2": [9.7, 10.4, 10.8], "r²SCAN+rVV10": [8.9, 9.7, 10.2], "optB88-vdW": [8.9, 9.6, 10.2], "RPBE": [9.0, 9.7, 10.3], "range": [0.8, 0.8, 0.6], "range_without_RPBE": [0.8, 0.8, 0.6]}}}, "in_rev-vdW-DF2": {"apart": {"SiH*": "Si to 3 Rh", "H*": "H to 3 Rh", "Si*": "Si to 3 Rh"}, "along_the_path": {"before": {"eV_against_the_top_on_the_structures_mesh": -0.03, "parting_Si1–H2_Å": 1.8, "bonded": "Si to 3 Rh; H to 1 Rh"}, "top": {"eV_against_the_top_on_the_structures_mesh": 0.0, "parting_Si1–H2_Å": 2.12, "bonded": "Si to 3 Rh; H to 1 Rh"}, "after": {"eV_against_the_top_on_the_structures_mesh": -0.27, "parting_Si1–H2_Å": 2.89, "bonded": "Si to 3 Rh; H to 3 Rh"}}, "at_the_top": {"bonds_to_the_slab_Å": {"Si1–Rh(s)": [2.29, 2.36, 2.41], "H2–Rh(s)": [1.61]}, "bader_charge_e": 0.88, "bader_charges_e": {"Si1": 0.94, "H2": -0.06}, "work_function_eV": {"the_layer_alone": 7.17, "with_it": 6.9}, "wavenumbers_cm-1": "375i 183 228 314 429 1836", "to_the_nearest_spectators_Å": ["H2–C(l) 2.77", "Si1–C(l) 2.98", "Si1–C(l) 3.29"], "structure_Å": "Si1 0.00 0.00 1.69; H2 -2.07 -0.33 1.42; Rh(s) -1.48 -0.58 -0.05; Rh(s) 1.28 -0.62 -0.11; Rh(s) -0.11 1.74 0.02; C(l) -4.18 -2.13 1.38; C(l) -1.40 2.62 1.40; C(l) 1.28 -3.03 1.57"}}, "notes": ["On the clean face, the saddle's mode hardly changes the reacting Si–H distance, so it's mainly another motion, such as a turn, a slide or an approach to the slab."], "run_times": ["a search for a fragment's layers with the learned potential PET-MAD (104 atoms): 1,546 s on 16 vCPUs (AMD EPYC).", "anneals by molecular dynamics, and relaxations with a learned potential, and not DFT (80 atoms): 103 s on one shared H100.", "relaxations with a learned potential, and not DFT (80 atoms): 1 s on one shared H100.", "rev-vdW-DF2 relaxation of a slab in our DFT code, 4 runs (80 atoms): 43 to 122 s each on 16 vCPUs (AMD EPYC).", "rev-vdW-DF2 single point on a slab in our DFT code, with a search for lower electronic states, 4 runs (80 to 82 atoms): 22 to 773 s each on 16 vCPUs (AMD EPYC, Intel Xeon).", "a search for a fragment's poses with the learned potential PET-MAD (66 atoms): 64 s on 16 vCPUs (AMD EPYC).", "a search for a step's saddles with the learned potential PET-MAD, 2 runs (66 to 82 atoms): 461 to 2,132 s each on 16 vCPUs (AMD EPYC, Intel Xeon).", "a search for a fragment's poses among spectators with the learned potential PET-MAD (82 atoms): 185 s on 16 vCPUs (AMD EPYC).", "rev-vdW-DF2 search for a saddle and its ends in our DFT code, with the learned potential PET-MAD choosing the steps (82 atoms): 843 s on 16 vCPUs (Intel Xeon).", "r²SCAN+rVV10 single point on a slab in our DFT code, with a search for lower electronic states, 2 runs (80 to 82 atoms): 198 to 201 s each on 16 vCPUs (AMD EPYC).", "optB88-vdW single point on a slab in our DFT code, with a search for lower electronic states, 2 runs (80 to 82 atoms): 42 to 154 s each on 16 vCPUs (AMD EPYC, Intel Xeon).", "RPBE single point on a slab in our DFT code, with a search for lower electronic states, 2 runs (80 to 82 atoms): 61 to 119 s each on 16 vCPUs (Intel Xeon).", "rev-vdW-DF2 force constants of an adsorbate by finite differences in our DFT code (82 atoms): 602 s on 16 vCPUs (Intel Xeon)."]}